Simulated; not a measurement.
{"step": "[CH3][N]1[Si]2[N]([CH3])[C]12[CH3]* → cyclo[C(CH3)N(CH3)SiN(CH3)]*", "face": "Ir(111)", "about": "Part of a network of reactions for the thermal atomic layer deposition of Ir on itself. The slab was cut from the crystal at rev-vdW-DF2's lattice (a = 3.859 Å), and is 11.1 Å thick, with its lowest 67% of atoms held. In rev-vdW-DF2's tests of this slab with Cl, CO and an adatom, a finer k-mesh than the energies' moved an energy of adsorption by up to 0.02 eV (1.0%), a wider cell (where the site was the same) by 0.05 eV (2.3%), and more held layers by 0.06 eV (2.9%), where the percentages are of those energies' mean size.", "method": "Plane-wave PAW DFT in our DFT code. rev-vdW-DF2 made the structures and vibrations, from starts that learned potentials proposed, and r²SCAN+rVV10, optB88-vdW and RPBE are single points on those structures. optB88-vdW is close kin to rev-vdW-DF2, so their agreement shows little, and RPBE has no dispersion, so it binds large fragments too weakly. A star marks what is adsorbed. Each fragment is alone in its cell on a clean face, where a film that grows is crowded and rough. Energies are electronic, with no zero-point energy unless they say so. The slab is Ir96, with its lowest 64 atoms held, in a cell of 1.03 nm² by 30 Å, with a dipole correction. Its k-mesh is 2×2 shifted for structures and 3×3 shifted for energies, which are extrapolated from a Gaussian smearing of 0.2 eV. Each energy had a search for lower electronic states. rev-vdW-DF2's also tested for a magnet, and the other methods have spin only where it found one. Wavenumbers are with the slab held still, so by the reduced mass the stretch of a bond to one of its atoms is too low, by up to about half where that atom is much the lighter. Reactants and products are each at their lowest found, and apart, from runs that aren't among those timed here. Atoms count as bonded within 1.22 times the sum of their covalent radii plus 0.1 Å, and hollows of different stacking aren't told apart.", "search": "The learned potential PET-MAD began 36 scans and 80 guesses with the bonds half made, and refined the lowest. Another learned potential climbed from 32 copies of the lowest tops. DFT tried 3 of the lowest paths, and a lower one may exist. Moves between sites and conformers are taken to be faster than the step. One calculator jumped between all these structures, which is the likely cause of any warning on its trajectory's energy.", "known_errors": ["Against 15 barriers of small molecules on Ru, Rh, Ir and NiAl, derived from measurements (three are those of functionals that match molecular beams, one of them RPBE), the mean absolute error was 0.41 eV (46% of the mean size) in rev-vdW-DF2, 0.50 (55%) in r²SCAN+rVV10, 0.35 (39%) in optB88-vdW and 0.16 (18%) in RPBE. On average rev-vdW-DF2 put the 7 from the gas 0.56 eV (77%) too low, the 5 splittings on the surface 0.29 eV (31%) too low and the 3 recombinations 0.28 eV (22%) too high. In rev-vdW-DF2, 29 differences between them of over 0.2 eV (0.87 on average) were 58% off, and 86% had the right sign. So rev-vdW-DF2 missed our pass mark (0.2 eV and 25%, with differences under 50% off and 85% right in sign). RPBE met it. Trends between faces are barely tested. No measured case had a halogen, a precursor or a large ligand, or was on Mo or a silicide.", "A random 162 steps were searched again on PET-MAD alone, about three times as hard and from another seed. In rev-vdW-DF2 its top was over 0.1 eV lower (about 14% of a typical barrier) in 24, and that much higher in 11. Only 10 of the lower ones were converged saddles that lead to the products, and those were at most 0.5 eV lower.", "As a test of the program alone, VASP made r²SCAN+rVV10 single points on the same structures for 1099 steps of smaller fragments without spin. Its barriers differed from our DFT code's by a mean 0.004 eV (0.6% of their mean size), and by at most 0.03."], "outcome": "The top is a saddle that was converged on DFT's forces, with a negative curvature along its mode. DFT relaxations from its two sides gave the structures before and after it. Those could stop at 0.05 eV/Å, so either may be a shelf and no true minimum. The Si–C distance is already 2.51 Å in the minimum before this saddle, which is past what counts as a bond. ", "top_above_the_reactants_eV": {"r²SCAN+rVV10": 1.07, "optB88-vdW": 1.09, "RPBE": 2.03}, "reaction_energy_eV": {"rev-vdW-DF2": 0.4, "r²SCAN+rVV10": 0.39, "optB88-vdW": 0.5, "RPBE": 1.43, "range": "1.04 eV, 153% of their mean size (0.11 eV without RPBE)", "signs": "agree"}, "rates": {"about": "By transition-state theory, at kT/h over the highest in free energy of the top and the two sides, with no tunnelling, diffusion or count of equivalent paths. Where two fragments meet, a constant is per site, and is to be multiplied by both coverages. The adsorbate's atoms vibrate harmonically on a rigid slab, with imaginary modes and those under 50 cm⁻¹ raised to that, which understates the entropy of what is loosely bound.", "°C": [200, 300, 400], "forward": {"rev-vdW-DF2_zero_point_change_to_the_top_eV": -0.02, "rev-vdW-DF2_prefactor_over_the_top_at_300_°C_per_s": "1.9e+09", "log10_rate_constant_per_s": {"rev-vdW-DF2": [-1.0, 0.7, 1.9], "r²SCAN+rVV10": [-1.8, 0.0, 1.4], "optB88-vdW": [-2.0, -0.1, 1.2], "RPBE": [-12.0, -8.4, -5.8], "range": [11.0, 9.1, 7.7], "range_without_RPBE": [1.0, 0.8, 0.7]}}, "backward": {"rev-vdW-DF2_zero_point_change_to_the_top_eV": -0.04, "rev-vdW-DF2_prefactor_over_the_top_at_300_°C_per_s": "6.4e+12", "log10_rate_constant_per_s": {"rev-vdW-DF2": [6.8, 7.9, 8.7], "r²SCAN+rVV10": [5.9, 7.2, 8.0], "optB88-vdW": [6.9, 8.0, 8.7], "RPBE": [6.9, 7.9, 8.7], "range": [1.0, 0.8, 0.7], "range_without_RPBE": [1.0, 0.8, 0.7]}}}, "in_rev-vdW-DF2": {"apart": {"[CH3][N]1[Si]2[N]([CH3])[C]12[CH3]*": "Si to 3 Ir", "cyclo[C(CH3)N(CH3)SiN(CH3)]*": "C to 1 Ir; N to 1 Ir (×2); Si to 3 Ir"}, "along_the_path": {"before": {"eV_against_the_top_on_the_structures_mesh": -0.57, "parting_Si6–C12_Å": 2.51, "bonded": "N to 1 Ir (×2); Si to 3 Ir; C to 1 Ir"}, "top": {"eV_against_the_top_on_the_structures_mesh": 0.0, "parting_Si6–C12_Å": 2.8, "bonded": "N to 1 Ir (×2); Si to 3 Ir; C to 1 Ir"}, "after": {"eV_against_the_top_on_the_structures_mesh": -0.17, "parting_Si6–C12_Å": 3.1, "bonded": "N to 1 Ir (×2); Si to 3 Ir; C to 1 Ir"}}, "at_the_top": {"bonds_to_the_slab_Å": {"N5–Ir(s)": [2.11], "Si6–Ir(s)": [2.34, 2.5, 2.76], "N7–Ir(s)": [2.04], "C12–Ir(s)": [2.23]}, "own_bonds_Å": {"C1–N5": 1.47, "N5–Si6": 1.9, "N7–C8": 1.46, "N5–C12": 1.49, "N7–C12": 1.45, "C12–C13": 1.51}, "bader_charge_e": 0.38, "bader_charges_e": {"C1": 0.3, "N5": -1.21, "Si6": 1.2, "N7": -0.97, "C8": 0.33, "C12": 0.49, "C13": 0.03}, "work_function_eV": {"clean": 5.75, "with_it": 4.37}, "d_band_centre_of_the_bonded_atoms_when_clean_eV": -2.13, "largest_move_of_a_slab_atom_Å": 0.19, "wavenumbers_cm-1": "191i 85 119 133 182 224 233 257 277 294 307 332 337 350 365 447 506 569 611 724 808 1004 1010 1065 1073 1079 1104 1127 1139 1199 1346 1378 1383 1401 1406 1415 1423 1431 1443 2864 2871 2904 2951 2960 3003 3008 3012 3042", "structure_Å": "C1 0.00 0.00 2.85; H2 -1.02 -0.38 2.68; H3 0.15 0.20 3.92; H4 0.72 -0.77 2.51; N5 0.17 1.24 2.08; Si6 -1.23 2.51 1.93; N7 1.11 3.32 2.05; C8 1.66 4.27 3.00; H9 1.48 3.94 4.04; H10 1.17 5.24 2.84; H11 2.75 4.42 2.85; C12 1.50 1.92 2.13; C13 2.40 1.52 3.28; H14 1.92 1.72 4.26; H15 2.65 0.46 3.22; H16 3.33 2.09 3.22; Ir(s) -0.22 1.27 0.01; Ir(s) -2.98 1.38 0.11; Ir(s) -1.63 3.82 0.03; Ir(s) 1.13 3.79 0.07; Ir(s) 2.47 1.41 0.19"}}, "notes": ["Past the top further bonds part, to give SiN(C(CH3)(NCH3))(CH3)*, so the path doesn't end at the equation's products, and any backward rate follows only from detailed balance."], "run_times": ["a search for a fragment's poses with the learned potential PET-MAD (112 atoms): 1,191 s on 16 vCPUs (AMD EPYC).", "a search for a step's saddles with the learned potential PET-MAD (112 atoms): 4,619 s on 16 vCPUs (AMD EPYC).", "rev-vdW-DF2 search for a saddle and its ends in our DFT code, with the learned potential PET-MAD choosing the steps, 3 runs (112 atoms): 275 to 7,121 s each on 16 vCPUs (AMD EPYC, Intel Xeon).", "rev-vdW-DF2 relaxation of a slab in our DFT code (96 atoms): 58 s on 16 vCPUs (AMD EPYC).", "rev-vdW-DF2 single point on a slab in our DFT code, with a search for lower electronic states, 3 runs (96 to 112 atoms): 37 to 1,634 s each on 16 vCPUs (AMD EPYC, Intel Xeon).", "r²SCAN+rVV10 single point on a slab in our DFT code, with a search for lower electronic states, 2 runs (96 to 112 atoms): 276 to 413 s each on 16 vCPUs (AMD EPYC).", "optB88-vdW single point on a slab in our DFT code, with a search for lower electronic states, 2 runs (96 to 112 atoms): 70 to 142 s each on 16 vCPUs (AMD EPYC, Intel Xeon).", "RPBE single point on a slab in our DFT code, with a search for lower electronic states, 2 runs (96 to 112 atoms): 52 to 75 s each on 16 vCPUs (AMD EPYC).", "searches for saddles and their ends with a learned potential, and not DFT (112 atoms): 34 s on one shared H100.", "rev-vdW-DF2 force constants of an adsorbate by finite differences in our DFT code, 3 runs (112 atoms): 922 to 1,887 s each on 16 vCPUs (AMD EPYC, Intel Xeon)."]}